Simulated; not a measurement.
{"formula": "Cu2MnGeTe4", "space_group": "I-42m", "property": "Raman spectrum", "method": {"name": "harmonic modes at Γ, from force constants by displacements in r²SCAN+rVV10", "program": "The DFT code, with our own scripts for the modes and their symmetries", "known_error": "In our tests on 11 magnets with a gap, ten of them with a U, half of 62 measured Raman lines were met within 1.2%, and nine in ten within 3.8%."}, "notes": ["Only a few kinds of bond are examined in naming a mode's motion, so it may also stretch others.", "The lines' areas aren't calculated.", "The magnetic order has less symmetry than the atoms, and the modes are averaged over its domains, so any splitting that it causes is left out.", "Scattering by magnons is left out.", "The values leave out spin–orbit coupling.", "The remaining notes are on the crystal's structure and ground state.", "The ground state's band edges weren't searched for again with spin–orbit coupling, so its gap with that may be too wide. The ground state's two gaps alone don't show whether spin–orbit coupling has inverted the bands.", "r²SCAN+rVV10 can choose the wrong magnetic order, or give one to a crystal that really has none."], "caution": "Some of these results are doubtful; see the notes after them.", "values": {"lines_allowed_by_symmetry": 14, "strongest_line_cm-1": null, "strongest_line_percent_of_area": null, "strongest_line_efficiency_1e-9_per_cm_per_sr": null, "total_efficiency_1e-9_per_cm_per_sr": null, "lines": [{"frequency_cm-1": 47, "symmetry": "E", "kinetic_energy_and_motion": "Te 61%, Cu 21%"}, {"frequency_cm-1": 65, "symmetry": "B1", "kinetic_energy_and_motion": "Cu 58%, Te 42%"}, {"frequency_cm-1": 75, "symmetry": "E", "kinetic_energy_and_motion": "Te 62%, Cu 21%"}, {"frequency_cm-1": 77, "symmetry": "B2", "kinetic_energy_and_motion": "Te 59%, Mn 26%, Ge 16%"}, {"frequency_cm-1": 125, "symmetry": "A1", "kinetic_energy_and_motion": "Te 100%"}, {"frequency_cm-1": 141, "symmetry": "A1", "kinetic_energy_and_motion": "Te 100%"}, {"frequency_cm-1": 148, "symmetry": "B2", "kinetic_energy_and_motion": "Cu 83%; stretches Cu–Te"}, {"frequency_cm-1": 158, "symmetry": "E", "kinetic_energy_and_motion": "Cu 77%; stretches Cu–Te"}, {"frequency_cm-1": 177, "symmetry": "B1", "kinetic_energy_and_motion": "Te 58%, Cu 42%; stretches Cu–Te"}, {"frequency_cm-1": 179, "symmetry": "E", "kinetic_energy_and_motion": "Cu 61%, Te 39%; stretches Cu–Te"}, {"frequency_cm-1": 189, "symmetry": "E", "kinetic_energy_and_motion": "Mn 66%, Te 30%"}, {"frequency_cm-1": 197, "symmetry": "B2", "kinetic_energy_and_motion": "Mn 56%, Te 40%"}, {"frequency_cm-1": 210, "symmetry": "E", "kinetic_energy_and_motion": "Ge 70%, Te 30%; stretches Ge–Te"}, {"frequency_cm-1": 223, "symmetry": "B2", "kinetic_energy_and_motion": "Ge 69%, Te 21%; stretches Ge–Te"}], "optical_modes_by_where_symmetry_allows_them": {"Raman": "2A1 + 2B1", "Raman and infrared": "4B2 + 6E", "neither Raman nor infrared": "A2"}}, "structure": {"cell": {"a": 6.079, "c": 11.873}, "sites": [["Cu", "4d", 0, 0.5, 0.25], ["Mn", "2a", 0, 0, 0], ["Ge", "2b", 0, 0, 0.5], ["Te", "8i", 0.2433, 0.2433, 0.3658]], "relaxed_in": "r²SCAN+rVV10", "starting_structure": "a calculated one from the Materials Project"}, "ground_state": {"method": "r²SCAN+rVV10", "program": "dft", "energy_above_hull_meV_per_atom": 26, "magnetic_order": "antiferromagnetic"}, "notes_on_the_results": {"notes": ["Those differ slightly, which adds to the error of any difference between the runs, and can by itself fail a check.", "No program here can calculate the response to a field of this crystal in r²SCAN+rVV10.", "A separate calculation of its harmonic spectrum, by frozen waves, found no imaginary mode at its own wavevectors.", "The remaining notes are on the crystal's structure and ground state.", "Calculated moments can open a gap as narrow as this crystal's in one that is really a metal, as r²SCAN's do in TaSe₂, though a real gap may also be wider."]}, "run_times": {"this_property": ["r²SCAN+rVV10 finite-difference Γ-point phonons with their ground state (16 atoms, 98 k-points, spin-polarised): 18 min on 16 vCPUs (Intel Xeon).", "r²SCAN+rVV10 finite-difference Γ-point phonons with their ground state (16 atoms, 400 k-points, spin-polarised): 5.9 h on 16 vCPUs (Intel Xeon).", "Together these used 100 vCPU-hours."]}}